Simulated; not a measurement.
{"formula": "Ca2Pt3AgGa4", "space_group": "P-4m2", "property": "orbital make-up of the electronic states", "method": {"name": "r²SCAN, with Löwdin's projections of the states", "program": "our DFT code", "known_error": "In our tests on 61 crystals, our DFT code and VASP agreed within 0.05 eV on a centre and 1 point on a share nine times in ten, but another choice of orbitals often changes a share by 10 to 60% of itself, and typically moves a centre by 0.1 eV, or by 0.3 for an early metal's d and 0.7 for a metal's p."}, "notes": ["Our DFT code projects the states on free atoms' orbitals, made orthogonal by Löwdin's method, and our own script averages over energy, so counts and shares are approximate.", "A shell's centre is the mean energy of the middle 80% of its filled states, over all its element's atoms, and its marks are the means around their 10% and 90% points. Its count includes its share of the bonds, so a formally empty shell has one too.", "Energies are from the Fermi level, and states are counted down to −12 eV, or −17 for Ga 4s and Ga 4p. A shell may have gaps between its marks, so its centre is a mean and needn't be a level. Weight in a distant band can pull a mark far out, and the centre too.", "Densities of states are of both spins, and are converged to about 5%, except beside narrow peaks and in dips. Those at the Fermi level are averaged over about 0.1 eV, so beside a steep edge they take in its tail.", "The rest of the states lies in shells that aren't named, such as most elements' outer s, or in no orbital, as between the atoms. Most metals' empty p shells aren't projected on, so their neighbours' counts and shares take in part of that weight.", "The empty d shell of Ca is projected on for the shares, and not for the counts.", "The d shell of Ca is wide enough to take in part of the neighbours' states, so its weight at the Fermi level can be too high.", "These states are calculated without spin–orbit coupling, which would split Pt 5d."], "structure": {"cell": {"a": 4.278, "c": 10.461}, "sites": [["Ca", "2g", 0, 0.5, 0.2537], ["Pt", "1a", 0, 0, 0], ["Pt", "2g", 0, 0.5, 0.6308], ["Ag", "1b", 0.5, 0.5, 0], ["Ga", "1c", 0.5, 0.5, 0.5], ["Ga", "1d", 0, 0, 0.5], ["Ga", "2g", 0, 0.5, 0.8659]], "relaxed_in": "r²SCAN", "starting_structure": "a calculated one from the Alexandria database"}, "values": {"filled_shells": {"Pt 5d": {"electrons_per_atom": 9.1, "centre_eV": -3.6, "lower_mark_eV": -5.2, "upper_mark_eV": -2.2}, "Ag 4d": {"electrons_per_atom": 9.7, "centre_eV": -5.57, "lower_mark_eV": -6.5, "upper_mark_eV": -4.0}, "Ga 4s": {"electrons_per_atom": 1.3, "centre_eV": -6.78, "lower_mark_eV": -9.2, "upper_mark_eV": -1.5}, "Ga 4p": {"electrons_per_atom": 2.4, "centre_eV": -3.33, "lower_mark_eV": -6.8, "upper_mark_eV": -0.4}}, "states_at_the_fermi_level_per_eV_per_atom": 0.5, "mean_states_per_eV_per_atom_in_ranges_from_the_fermi_level": {"−1.5 to 0 eV": 0.38, "−0.3 to 0 eV": 0.45, "0 to 0.3 eV": 0.51, "0 to 1.5 eV": 0.41}, "shares_at_the_fermi_level_percent": {"Ga 4p": 46, "Pt 5d": 19, "Ca 3d": 18, "Ga 4s": 6, "Ag 4d": 2, "the rest": 10}, "states_at_the_fermi_level_per_eV_per_atom_of_its_element": {"Ca 3d": 0.46, "Pt 5d": 0.32, "Ag 4d": 0.084, "Ga 4s": 0.069, "Ga 4p": 0.57}}, "ground_state": {"method": "r²SCAN", "program": "our DFT code", "energy_above_hull_meV_per_atom": 25, "magnetic_order": "none"}, "notes_on_the_results": {"notes": ["Within 1.5 eV of the Fermi level the density of states, per eV and atom and averaged over about 0.1 eV, is highest (0.51) at +0.20 eV. Within 1.5 eV of the Fermi level it is lowest (0.30) at −1.35 eV."]}, "run_times": {"this_property": ["Our DFT code, r²SCAN single point with density of states, 2 runs (10 atoms, 256 k-points, 1,575-point k-mesh for the density of states): 30 to 31 s each on 16 vCPUs (AMD EPYC).", "Of these, the runs added for the analysis of the shells (methods run: r²SCAN) used 8.0 vCPU-minutes.", "Of these, the runs added for the analysis of the Fermi level (methods run: r²SCAN) used 8.3 vCPU-minutes.", "A calculation may also rest on runs that weren't added for it."]}}